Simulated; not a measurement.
{"formula": "La2Au2As3", "space_group": "C2/m", "property": "orbital make-up of the electronic states", "method": {"name": "r²SCAN, with Löwdin's projections of the states", "program": "our DFT code", "known_error": "In our tests on 61 crystals, our DFT code and VASP agreed within 0.05 eV on a centre and 1 point on a share nine times in ten, but another choice of orbitals often changes a share by 10 to 60% of itself, and typically moves a centre by 0.1 eV, or by 0.3 for an early metal's d and 0.7 for a metal's p."}, "notes": ["Our DFT code projects the states on free atoms' orbitals, made orthogonal by Löwdin's method, and our own script averages over energy, so counts and shares are approximate.", "A shell's centre is the mean energy of the middle 80% of its filled states, over all its element's atoms, and its marks are the means around their 10% and 90% points. Its count includes its share of the bonds, so a formally empty shell has one too.", "Energies are from the Fermi level, and states are counted down to −12 eV, or −17 for La 5d, As 4s and As 4p. A shell may have gaps between its marks, so its centre is a mean and needn't be a level. Weight in a distant band can pull a mark far out, and the centre too.", "Densities of states are of both spins, and are converged to about 5%, except beside narrow peaks and in dips. Those at the Fermi level are averaged over about 0.1 eV, so beside a steep edge they take in its tail.", "The rest of the states lies in shells that aren't named, such as most elements' outer s, or in no orbital, as between the atoms. Most metals' empty p shells aren't projected on, so their neighbours' counts and shares take in part of that weight.", "The d shell of La is wide enough to take in part of the neighbours' states, so its weight in the filled states and at the Fermi level can be too high.", "The f shell of La is empty in the free atom, so its count is mixed in from other states, and its weight in the filled states and at the Fermi level depends much on the projection.", "These states are calculated without spin–orbit coupling, which would split Au 5d."], "caution": "The crystal's structure or ground state is in some doubt; see the notes after the results.", "values": {"filled_shells": {"La 5d": {"electrons_per_atom": 2.0, "centre_eV": null, "lower_mark_eV": null, "upper_mark_eV": -1.0}, "La 4f": {"electrons_per_atom": 0.2, "centre_eV": -2.06, "lower_mark_eV": -5.7, "upper_mark_eV": -0.6}, "Au 5d": {"electrons_per_atom": 9.6, "centre_eV": -4.83, "lower_mark_eV": -5.9, "upper_mark_eV": -2.9}, "As 4s": {"electrons_per_atom": 1.6, "centre_eV": -11.18, "lower_mark_eV": -12.7, "upper_mark_eV": -7.0}, "As 4p": {"electrons_per_atom": 3.7, "centre_eV": -3.17, "lower_mark_eV": -5.9, "upper_mark_eV": -1.1}}, "states_at_the_fermi_level_per_eV_per_atom": 0.025, "mean_states_per_eV_per_atom_in_ranges_from_the_fermi_level": {"−1.5 to 0 eV": 0.39, "−0.3 to 0 eV": 0.038, "0 to 0.3 eV": 0.085, "0 to 1.5 eV": 0.45}, "shares_at_the_fermi_level_percent": {"As 4p": 41, "La 5d": 22, "La 4f": 14, "Au 5d": 11, "As 4s": 3, "the rest": 9}, "states_at_the_fermi_level_per_eV_per_atom_of_its_element": {"La 5d": 0.019, "La 4f": 0.012, "Au 5d": 0.009, "As 4s": 0.002, "As 4p": 0.023}}, "structure": {"cell": {"a": 16.003, "b": 4.406, "c": 12.035, "beta": 127.11}, "sites": [["La", "4i", 0.0987, 0, 0.4284], ["La", "4i", 0.2408, 0, 0.8437], ["Au", "4i", 0.1153, 0, 0.1701], ["Au", "4i", 0.4379, 0, 0.1875], ["As", "4i", 0.1144, 0, 0.9561], ["As", "4i", 0.3384, 0, 0.6839], ["As", "4i", 0.4141, 0, 0.3848]], "relaxed_in": "r²SCAN", "starting_structure": "a calculated one from the Alexandria database"}, "ground_state": {"method": "r²SCAN", "program": "our DFT code", "energy_above_hull_meV_per_atom": 21, "magnetic_order": "none"}, "notes_on_the_results": {"notes": ["Part of La 5d lies far down, among the s bands, which pull its lower mark down to −9.1 eV, and can pull its centre too, which comes out at −3.21 eV, so neither is given as a value.", "Within 1.5 eV of the Fermi level the density of states, per eV and atom and averaged over about 0.1 eV, is highest (0.99) at the upper end of that range. Within 1.5 eV of the Fermi level it is lowest (0.021) at −0.05 eV.", "The remaining notes are on the crystal's structure and ground state.", "The ground state's bands, in r²SCAN, touch or overlap only slightly, and that functional can close a real gap."]}, "run_times": {"this_property": ["Our DFT code, r²SCAN single point with density of states (14 atoms, 9×9×9 k-mesh, 16×16×16 k-mesh for the density of states): 6.0 min on 16 vCPUs (AMD EPYC)."]}}